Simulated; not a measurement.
{"formula": "Li4CrMoO6", "space_group": "C2", "property": "relaxed structure and formation energy", "method": {"name": "r²SCAN+U (U = 1 eV on Cr and 2.7 eV on Mo)", "program": "dft", "known_error": "On oxides and halides with a U in our tests, it missed measured formation enthalpies by 0.03 eV per atom and volumes by 1% on average. Its competing phases and elements may have used any of our builds. Put on one zero, their energies agreed within 0.13 meV per atom in nine of ten, but about one magnetic run in fifty ended in another state."}, "notes": ["A learned potential took the relaxation's first steps, and DFT finished it. No distortion of lower symmetry was looked for, except any that an order of spins or orbitals brings, so the crystal may be unstable against one.", "The hull is built from a list of measured and predicted phases of these elements, in the same method. Most of those were relaxed by a learned potential and then loosely by DFT, which in a few left the potential's cell as it was.", "The energies of the metals with a U, and of O₂, F₂ and Cl₂, each have a shift that is fitted to measured formation enthalpies.", "A label such as Li1 counts that element's sites, in the structure's order.", "The formation energy is relative to bcc Li, Cr's fitted energy, Mo's fitted energy and O₂'s fitted energy.", "Our list of phases has no other structure of this formula, so none was compared.", "Its gap is called direct or indirect in the zone of the magnetic cell, which is twice as large as the crystal's primitive cell and folds its bands.", "The gap in r²SCAN+U may be too narrow, but a U on Mo or W can also open a gap in a crystal that is really a metal.", "r²SCAN+U can choose the wrong magnetic order, or give one to a crystal that really has none."], "caution": "Some of these results are doubtful; see the notes after them.", "values": {"formation_energy_eV_per_atom": -2.264, "energy_above_hull_meV_per_atom": 21, "band_gap_eV": 1.62, "gap_is_direct": false, "least_direct_gap_eV": 1.66, "density_g_per_cm3": 4.21, "volume_Å3_per_atom": 8.93, "magnetic_order": "antiferromagnetic", "kind_of_order_is_decided_in_this_method": true, "net_moment_μB_per_formula_unit": 0.0, "dimensions_of_bonding": 3, "is_polar": true, "nearest_neighbours_Å": {"Mo–O": 1.91, "Cr–O": 1.98, "Li–O": 2.03}, "neighbours": {"Li1 and Li2": "6 O at 2.07 to 2.20 Å [LiO₆ octahedron, angles 81 to 99°]", "Li3": "6 O (2 at 2.03, 2 at 2.05 and 2 at 2.31 Å) [LiO₆ octahedron, uneven bonds, angles 81 to 98°]", "Li4": "6 O (2 at 2.07, 2 at 2.09 and 2 at 2.15 Å) [LiO₆ octahedron, angles 83 to 95°]", "Cr": "6 O (2 at 1.98, 2 at 1.99 and 2 at 2.02 Å) [CrO₆ octahedron, angles 83 to 93°]", "Mo": "6 O (2 at 1.91, 2 at 2.00 and 2 at 2.02 Å) [MoO₆ octahedron, angles 85 to 92°]", "O1, O2 and O3": "1 Cr at 1.98 to 2.02 Å, 1 Mo at 1.91 to 2.02 Å and 4 Li at 2.03 to 2.31 Å"}, "shortest_distances_of_other_pairs_Å": {"Li–Li": 2.78, "Li–Cr": 2.83, "Cr–Mo": 2.89, "Li–Mo": 2.92}, "lowest_mixture_of_other_formulas": [{"formula": "Li4MoO5", "space_group": "C2/c", "share_of_atoms": 0.556, "formation_energy_eV_per_atom": -2.256, "structure_is_from": "OQMD"}, {"formula": "LiCrO2", "space_group": "R-3m", "share_of_atoms": 0.333, "formation_energy_eV_per_atom": -2.41, "structure_is_from": "the Materials Project"}, {"formula": "LiMoO2", "space_group": "R-3m", "share_of_atoms": 0.111, "formation_energy_eV_per_atom": -2.058, "structure_is_from": "the Materials Project"}], "energy_above_that_mixture_meV_per_atom": 21}, "structure": {"cell": {"a": 5.043, "b": 8.856, "c": 5.06, "beta": 108.49}, "sites": [["Li", "2a", 0, 0, 0], ["Li", "2a", 0, 0.3155, 0], ["Li", "2a", 0, 0.6324, 0], ["Li", "2b", 0, 0.1452, 0.5], ["Cr", "2b", 0, 0.4887, 0.5], ["Mo", "2b", 0, 0.8156, 0.5], ["O", "4c", 0.2287, 0.651, 0.737], ["O", "4c", 0.2422, 0.8274, 0.2772], ["O", "4c", 0.2479, 0.4769, 0.2665]], "relaxed_in": "r²SCAN+U (U = 1 eV on Cr and 2.7 eV on Mo)", "before_relaxation": {"source": "a calculated one from the Open Quantum Materials Database", "space_group": "C2", "cell": {"a": 5.072, "b": 8.802, "c": 5.06, "beta": 109.53}, "sites": [["Li", "2a", 0, 0, 0], ["Li", "2a", 0, 0.3151, 0], ["Li", "2a", 0, 0.6489, 0], ["Li", "2b", 0, 0.1549, 0.5], ["Cr", "2b", 0, 0.4884, 0.5], ["Mo", "2b", 0, 0.8223, 0.5], ["O", "4c", 0.2307, 0.6561, 0.7363], ["O", "4c", 0.2434, 0.8283, 0.2668], ["O", "4c", 0.2487, 0.4805, 0.264]]}}, "notes_on_the_results": {"notes": ["Through their 6 O, Li1 to Li3 each share edges with 8 Li, 2 Cr and 2 Mo, and corners with 2 Li (Li–O–Li 172 to 175°), 2 Cr and 2 Mo. Through its 6 O, Li4 shares edges with 6 Li, 3 Cr and 3 Mo, and corners with 6 Li (Li–O–Li 172 to 175°). Through its 6 O, Cr shares edges with 9 Li and 3 Mo, and corners with 6 Li. Through its 6 O, Mo shares edges with 9 Li and 3 Cr, and corners with 6 Li.", "The Li₄MoO₅ in the mixture lies 11 meV per atom below a measured form, which is in space group P-1 (COD 1535531).", "Occupations of the d shells' natural orbitals, out of 1 for each spin, with U = 1 eV on Cr and 2.7 eV on Mo: Cr, majority 0.99, 0.98 × 2, 0.31, 0.30 and minority 0.25, 0.23, 0.11 × 2, 0.10; Mo, majority 0.98, 0.41, 0.38, 0.33 × 2 and minority 0.39, 0.38, 0.30 × 2, 0.24.", "The electrons with a U may settle in several states, and this is the lowest that a search found in this cell."]}, "run_times": {"relaxation_and_ground_state": ["The learned potential PET-OMat, first guess at the structure, which DFT may not use (12 atoms): 9 s on 4 vCPUs (AMD EPYC).", "r²SCAN+U single point, 13 runs: from 7 s (24 atoms, 30 k-points, spin-polarised, light settings) to 30 s (12 atoms, 100 k-points, spin-polarised) on 4 vCPUs, summing to 4.5 min.", "r²SCAN+U single point, 7 runs (spin-polarised): from 8 s (24 atoms, 32 k-points, light settings) to 19 s (12 atoms, 450 k-points) on 16 vCPUs, summing to 87 s.", "r²SCAN+U search for the lowest filling of the orbitals, 2 runs (spin-polarised, light settings): 8 s (24 atoms, 12 k-points) and 82 s (12 atoms, 3×3×3 k-mesh) on 4 vCPUs.", "r²SCAN+U relaxation, 3 runs (spin-polarised): from 29 s (12 atoms, 100 k-points, 7 steps) to 46 s (24 atoms, 50 k-points, 9 steps) on 16 vCPUs (Intel Xeon), summing to 2.0 min.", "r²SCAN+U single point with band energies, 2 runs (24 atoms, 225 k-points, spin-polarised): 28 s (bands at 26 k-points) and 56 s (bands at 80 k-points) on 16 vCPUs (Intel Xeon).", "Together these used 1.7 vCPU-hours."]}}